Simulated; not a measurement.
{"material": "amorphous SiO₂/largely crystalline HfO₂ with an oxide layer of 75% Mo and 25% In", "family": "dipole layers between amorphous silica and largely crystalline hafnia", "design": {"dopant": "Mo", "codopant": "In", "share": 25}, "added_cations_1e14_per_cm2": {"In": 1.81, "Mo": 5.44}, "method": "Learned potentials made this structure. NEP89 quenched the two films, and PET-MAD relaxed them, and then, with every mass set to 25 u, melted the middle of the stack at 5000 K, held it at 3200 K for 4.5 ps, cooled it to 1400 K in 9 ps and then to 100 K, and relaxed it. r²SCAN at 500 eV (PAW, Γ point, dipole correction) then relaxed it for up to 12 steps, towards 0.12 eV/Å. Atoms tagged 0 stayed where the potentials put them, and those tagged 2 moved as one body. The undoped stacks' and crystalline oxides' values were calculated beforehand in the DFT code, with the same PAW files. A threshold shift is the vacuum step of a blank, which is the same stack with a layer of HfO₂, less this stack's.", "check_against_measurements": "This method missed its check: for six elements, differences between mean shifts were 0.32 V off, where 0.25 was allowed and predicting no change gives 0.44. That supports a large change's direction, and not its size. The other quantities are unchecked. No measured shift was compared for In. No measured shift was compared for Mo.", "limits": "There is no silicon channel, gate metal or fixed charge, and the layer was put at the interface by hand. The potentials have no explicit long-range electrostatics. PET-MAD's energies favour large dipoles more than r²SCAN's do, so it probably exaggerates differences between layers. The slab's free faces can set its gap. The melt's height is fixed by an assumed volume for each oxide, which the added thickness mostly repeats.", "note": "This is one small glass. Its step scatters from glass to glass by 0.6 to 1.2 V, depending on the layer, so only the mean of many is a prediction. A state's shares are as the DFT code divides it among the atoms, and another division would give other shares.", "zero_of_the_shifts": "The blank only adds HfO₂ to HfO₂, which should shift nothing, yet its vacuum step lies 0.26 ± 0.05 V from that of the stack with no layer, for an unknown cause. So the zero of these shifts is unsure by about that much, and those from the blank were mostly more negative than the measured ones.", "threshold_shift_of_all_cells_V": {"mean": -0.289, "standard_error": 0.073, "cells": 125, "mean_from_the_stack_with_no_layer": -0.028}, "r2SCAN": {"vacuum_step_hafnia_less_silica_eV": -2.052, "slab_gap_eV": 2.27, "highest_filled_state_shares": {"O": 0.95, "Si": 0.01, "Hf": 0.02, "In": 0.01, "Mo": 0.0}, "lowest_empty_state_shares": {"O": 0.35, "Si": 0.0, "Hf": 0.04, "In": 0.0, "Mo": 0.61}, "threshold_shift_V": 0.156, "largest_force_left_eV_per_angstrom": 0.074, "dopants": {"In": {"effective_coordination_number": 4.7, "oxygen_bond_angstrom": 2.104, "share_of_its_oxygens_on_Si": 0.2, "share_of_its_oxygens_on_Hf": 0.5}, "Mo": {"effective_coordination_number": 4.16, "oxygen_bond_angstrom": 1.8, "share_of_its_oxygens_on_Si": 0.22, "share_of_its_oxygens_on_Hf": 0.44}}, "Si_O_Si_bridges": 44, "oxygens_on_one_Si": 8, "O_O_bonds": 0}, "structure_from_the_learned_potentials": {"cell_angstrom": [10.5, 10.5, 30.0], "elements": "O O O O Si Si O Si Si Si Si O O Si O O O O Si O O O Si O O O Si Si O Si Si Si Si O O O O Si O O O Si O Si O O O O Si O O O O O O Si Si O Si O O O O O Si O O O O Si O O Hf O O O O O O O O O O O O O O Hf O Hf O Hf O O Hf O O O O O Hf Hf O Hf O O O O O Hf O Hf Hf Hf O Hf O Hf O Hf O O O O O O Hf Hf Hf O Hf O O O Hf Hf Hf O O O O Hf Hf O O O O In O O O O Mo O Mo O Mo Mo O Mo O O O O O O In O O O O O Mo", "tags": "11100110101111110100100100100100010101110111101110000011010011101010010111211112112221122211221212112121222222211222121212121112221211212112111211111111111111111111111111111", "positions_angstrom": [[1.63, 5.275, 11.042], [3.626, 7.362, 19.073], [0.343, 8.157, 11.825], [1.158, 9.436, 7.106], [10.282, 9.322, 7.912], [7.484, 7.313, 11.246], [4.535, 2.459, 13.672], [3.871, 9.848, 6.42], [3.006, 5.798, 11.742], [7.702, 5.45, 6.372], [3.588, 0.314, 9.298], [6.528, 8.63, 11.134], [0.752, 7.016, 9.456], [10.302, 8.001, 10.315], [2.152, 3.312, 14.462], [0.095, 2.393, 10.777], [6.388, 6.367, 6.173], [2.168, 9.358, 13.366], [8.786, 3.986, 8.765], [4.925, 8.612, 6.25], [10.25, 4.622, 9.093], [4.45, 1.598, 8.742], [5.206, 7.167, 6.933], [5.992, 0.485, 12.153], [5.641, 7.363, 8.498], [8.546, 9.056, 5.332], [5.342, 9.583, 11.675], [4.771, 2.083, 7.229], [7.656, 3.997, 5.638], [1.064, 5.436, 9.519], [1.164, 9.407, 5.494], [3.706, 4.853, 7.829], [9.131, 0.048, 5.735], [4.905, 4.868, 8.93], [3.899, 6.18, 6.893], [8.254, 3.405, 10.175], [9.299, 10.493, 7.365], [9.154, 2.843, 11.438], [7.017, 1.868, 14.216], [4.019, 6.517, 10.674], [9.624, 7.906, 7.452], [1.301, 1.387, 11.149], [1.101, 7.912, 19.506], [0.659, 9.394, 12.83], [4.296, 9.982, 10.5], [0.422, 7.996, 5.086], [2.144, 0.845, 9.859], [6.615, 6.092, 10.607], [5.312, 6.249, 9.69], [3.931, 3.467, 6.997], [6.352, 2.299, 7.096], [4.395, 0.877, 6.186], [0.125, 0.099, 5.029], [2.744, 9.601, 5.236], [0.542, 0.238, 11.978], [3.135, 3.066, 13.138], [9.46, 7.758, 5.816], [8.779, 7.503, 10.29], [7.792, 2.586, 6.443], [8.871, 6.288, 5.596], [5.053, 9.006, 17.208], [8.421, 1.497, 12.034], [7.975, 7.023, 12.726], [8.246, 1.367, 5.453], [7.323, 0.822, 12.996], [8.867, 2.793, 7.654], [2.388, 2.089, 12.123], [2.251, 5.004, 8.527], [7.91, 5.144, 7.978], [3.29, 8.249, 13.617], [3.472, 9.816, 8.008], [10.403, 9.409, 9.507], [2.092, 2.565, 19.522], [3.208, 5.967, 21.241], [1.482, 9.498, 24.968], [3.116, 9.374, 21.075], [3.258, 0.755, 19.445], [5.772, 6.078, 21.139], [7.162, 5.631, 17.671], [6.724, 6.0, 24.971], [9.738, 5.842, 17.574], [1.015, 4.278, 19.289], [1.796, 7.748, 23.152], [9.54, 9.503, 24.919], [9.536, 6.007, 24.926], [0.507, 9.613, 21.05], [0.848, 0.672, 19.183], [5.577, 0.75, 24.54], [4.327, 4.257, 22.958], [8.169, 6.003, 23.449], [7.701, 4.297, 15.2], [7.273, 9.536, 19.709], [4.326, 0.75, 22.953], [7.052, 4.252, 23.156], [7.288, 6.188, 19.622], [7.051, 0.751, 23.155], [8.534, 5.925, 21.245], [4.282, 6.01, 24.916], [3.36, 8.062, 15.246], [10.344, 8.383, 16.451], [5.58, 4.252, 24.543], [4.696, 0.741, 20.848], [7.05, 7.752, 23.158], [4.704, 4.264, 20.927], [1.8, 0.75, 23.151], [9.579, 0.752, 22.965], [9.538, 2.501, 24.92], [6.725, 9.502, 24.971], [1.797, 4.254, 23.146], [2.914, 9.499, 23.435], [4.283, 9.503, 24.908], [9.851, 0.807, 20.867], [4.668, 7.724, 20.803], [0.334, 0.75, 24.546], [9.578, 4.254, 22.966], [5.576, 7.751, 24.544], [8.57, 0.725, 19.355], [0.335, 4.25, 24.547], [5.735, 9.491, 21.159], [0.332, 7.749, 24.55], [8.077, 7.468, 15.322], [1.481, 5.996, 24.97], [8.46, 9.544, 21.35], [1.481, 2.504, 24.962], [0.556, 2.464, 20.941], [3.22, 2.621, 21.247], [8.426, 4.166, 17.116], [2.917, 6.001, 23.438], [8.167, 9.502, 23.447], [4.284, 2.502, 24.907], [9.962, 4.235, 20.805], [6.725, 2.501, 24.967], [0.956, 0.925, 15.515], [6.171, 4.573, 13.147], [8.169, 2.501, 23.446], [9.98, 7.788, 20.873], [2.916, 2.503, 23.433], [5.754, 2.446, 21.102], [0.525, 6.018, 20.972], [9.579, 7.748, 22.965], [8.798, 3.926, 19.201], [2.047, 6.022, 19.535], [7.247, 2.386, 19.597], [4.326, 7.75, 22.955], [7.691, 9.936, 13.766], [3.612, 4.244, 19.135], [4.978, 3.943, 15.737], [8.687, 5.452, 13.724], [8.498, 2.496, 21.323], [3.548, 4.456, 12.447], [4.639, 8.81, 12.929], [10.187, 9.329, 14.095], [1.27, 2.525, 15.902], [2.413, 9.283, 17.893], [1.923, 9.726, 19.534], [6.236, 4.291, 19.593], [3.828, 7.872, 17.067], [8.636, 9.084, 15.146], [0.001, 5.972, 14.881], [6.03, 3.432, 14.383], [9.365, 3.931, 12.58], [1.921, 6.466, 17.257], [6.071, 0.677, 19.322], [6.164, 7.835, 19.363], [7.002, 2.858, 17.583], [8.199, 9.959, 16.54], [5.306, 4.46, 17.675], [2.809, 6.86, 12.946], [2.251, 2.524, 17.384], [10.218, 3.295, 16.326], [8.649, 7.86, 19.4], [4.637, 6.345, 16.93], [0.288, 6.706, 16.474]]}, "structure_after_r2SCAN": {"cell_angstrom": [10.5, 10.5, 30.0], "elements": "O O O O Si Si O Si Si Si Si O O Si O O O O Si O O O Si O O O Si Si O Si Si Si Si O O O O Si O O O Si O Si O O O O Si O O O O O O Si Si O Si O O O O O Si O O O O Si O O Hf O O O O O O O O O O O O O O Hf O Hf O Hf O O Hf O O O O O Hf Hf O Hf O O O O O Hf O Hf Hf Hf O Hf O Hf O Hf O O O O O O Hf Hf Hf O Hf O O O Hf Hf Hf O O O O Hf Hf O O O O In O O O O Mo O Mo O Mo Mo O Mo O O O O O O In O O O O O Mo", "tags": "11100110101111110100100100100100010101110111101110000011010011101010010111211112112221122211221212112121222222211222121212121112221211212112111211111111111111111111111111111", "positions_angstrom": [[1.648, 5.308, 11.042], [4.039, 7.543, 18.815], [0.355, 8.212, 11.828], [1.158, 9.436, 7.106], [10.282, 9.322, 7.912], [7.552, 7.286, 11.198], [4.735, 2.516, 13.512], [3.871, 9.848, 6.42], [3.061, 5.831, 11.662], [7.702, 5.45, 6.372], [3.661, 0.284, 9.299], [6.716, 8.673, 11.036], [0.841, 7.054, 9.448], [10.356, 8.0, 10.307], [2.39, 3.42, 14.274], [0.195, 2.355, 10.662], [6.388, 6.367, 6.173], [2.338, 9.369, 13.156], [8.786, 3.986, 8.765], [4.925, 8.612, 6.25], [10.241, 4.661, 9.106], [4.45, 1.598, 8.742], [5.206, 7.167, 6.933], [6.21, 0.404, 12.269], [5.641, 7.363, 8.498], [8.546, 9.056, 5.332], [5.529, 9.584, 11.632], [4.771, 2.083, 7.229], [7.656, 3.997, 5.638], [1.075, 5.456, 9.513], [1.164, 9.407, 5.494], [3.706, 4.853, 7.829], [9.131, 0.048, 5.735], [4.902, 4.867, 8.937], [3.899, 6.18, 6.893], [8.303, 3.372, 10.18], [9.299, 10.493, 7.365], [9.289, 2.82, 11.378], [7.189, 1.955, 14.219], [4.013, 6.61, 10.594], [9.624, 7.906, 7.452], [1.394, 1.375, 11.114], [1.543, 8.076, 19.285], [0.772, 9.433, 12.816], [4.486, 10.041, 10.484], [0.422, 7.996, 5.086], [2.201, 0.715, 9.875], [6.622, 6.107, 10.582], [5.321, 6.258, 9.668], [3.931, 3.467, 6.997], [6.352, 2.299, 7.096], [4.395, 0.877, 6.186], [0.125, 0.099, 5.029], [2.744, 9.601, 5.236], [0.614, 0.32, 12.046], [3.344, 3.109, 12.949], [9.46, 7.758, 5.816], [8.884, 7.366, 10.286], [7.792, 2.586, 6.443], [8.871, 6.288, 5.596], [5.387, 9.245, 16.813], [8.581, 1.501, 12.061], [7.977, 7.02, 12.709], [8.246, 1.367, 5.453], [7.527, 0.84, 13.079], [8.867, 2.793, 7.654], [2.535, 2.118, 11.999], [2.251, 5.004, 8.527], [7.91, 5.144, 7.978], [3.429, 8.253, 13.486], [3.472, 9.816, 8.008], [10.382, 9.412, 9.512], [2.495, 2.724, 19.277], [3.658, 6.126, 20.97], [1.938, 9.66, 24.678], [3.571, 9.538, 20.803], [3.665, 0.912, 19.199], [6.224, 6.251, 20.848], [7.554, 5.778, 17.389], [7.18, 6.162, 24.68], [10.147, 5.876, 17.314], [1.414, 4.435, 19.04], [2.252, 7.91, 22.861], [9.995, 9.665, 24.628], [9.992, 6.169, 24.635], [0.964, 9.787, 20.789], [1.255, 0.833, 18.912], [6.032, 0.912, 24.249], [4.782, 4.419, 22.668], [8.624, 6.165, 23.158], [7.953, 4.425, 14.953], [7.758, 9.694, 19.239], [4.782, 0.912, 22.662], [7.508, 4.414, 22.865], [7.719, 6.342, 19.329], [7.507, 0.913, 22.864], [8.968, 6.076, 20.962], [4.738, 6.172, 24.626], [3.476, 8.158, 15.114], [10.632, 8.468, 16.454], [6.036, 4.414, 24.252], [5.157, 0.872, 20.553], [7.506, 7.914, 22.867], [5.123, 4.432, 20.643], [2.255, 0.912, 22.86], [10.034, 0.914, 22.674], [9.994, 2.663, 24.629], [7.181, 9.664, 24.68], [2.253, 4.416, 22.855], [3.37, 9.661, 23.144], [4.739, 9.665, 24.617], [10.265, 0.968, 20.576], [5.142, 7.902, 20.512], [0.79, 0.912, 24.255], [10.034, 4.416, 22.675], [6.032, 7.913, 24.253], [9.013, 0.947, 19.049], [0.79, 4.413, 24.256], [6.2, 9.646, 20.818], [0.788, 7.911, 24.259], [8.343, 7.572, 15.263], [1.936, 6.158, 24.679], [8.906, 9.702, 20.993], [1.937, 2.666, 24.672], [0.982, 2.62, 20.689], [3.656, 2.81, 20.97], [8.753, 4.267, 16.819], [3.373, 6.164, 23.147], [8.622, 9.664, 23.156], [4.74, 2.664, 24.616], [10.37, 4.39, 20.515], [7.181, 2.663, 24.676], [1.342, 0.958, 15.329], [6.418, 4.528, 12.826], [8.624, 2.663, 23.155], [10.408, 7.945, 20.593], [3.371, 2.665, 23.142], [6.184, 2.601, 20.821], [0.953, 6.17, 20.721], [10.035, 7.91, 22.674], [9.18, 4.073, 18.916], [2.463, 6.174, 19.295], [7.647, 2.551, 19.322], [4.782, 7.912, 22.664], [7.962, 10.08, 14.026], [4.008, 4.425, 18.86], [5.212, 4.204, 15.47], [9.015, 5.53, 13.52], [8.929, 2.66, 21.043], [3.737, 4.48, 12.22], [4.813, 8.727, 12.82], [10.398, 9.342, 14.153], [1.576, 2.578, 15.7], [2.793, 9.446, 17.651], [2.339, 9.9, 19.3], [6.63, 4.456, 19.304], [4.196, 8.07, 16.849], [8.913, 9.157, 15.347], [0.317, 6.146, 14.657], [6.232, 3.534, 14.166], [9.62, 3.938, 12.463], [2.288, 6.545, 17.057], [6.496, 0.837, 19.004], [6.602, 7.99, 19.023], [7.326, 3.002, 17.313], [8.365, 9.781, 16.897], [5.666, 4.658, 17.395], [2.909, 6.829, 12.926], [2.592, 2.658, 17.151], [10.49, 3.306, 16.068], [9.115, 7.958, 19.097], [5.065, 6.58, 16.684], [0.67, 6.808, 16.272]]}, "run_times": ["melt and quench of 2 cells with the learned potential PET-MAD, 64 runs (173 atoms): 3,303 to 6,552 s each on 4 vCPUs (AMD EPYC).", "r²SCAN relaxation, 128 runs (173 atoms): 122 to 1,024 s each on 16 vCPUs (AMD EPYC, Intel Xeon).", "HSE06 single point, 3 runs (173 atoms): 577 to 1,211 s each on 16 vCPUs (AMD EPYC, Intel Xeon)."]}